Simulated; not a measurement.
{"series": "CH3NC(CH3)NCH* → CH2NC(CH3)NCH* + H*, on the clean faces of conductors", "what_changes": "the face", "about": "These values are gathered from the members' own records, and the series may have further members that aren't given here. A pair of members is compared in the methods that have both. The methods disagree on it if two put it in opposite orders, each by more than any stated margin, and it's otherwise too close to tell if one is within that margin. Signs are counted likewise. A percentage is null where the mean size is within the margin. Agreement between methods doesn't show that they're right.", "quantities": [{"quantity": "the reaction's energy, in eV", "methods_and_checks": ["Plane-wave PAW DFT. rev-vdW-DF2 made the structures and vibrations, from starts that learned potentials proposed, and r²SCAN+rVV10, optB88-vdW and RPBE are single points on those structures. optB88-vdW is close kin to rev-vdW-DF2, so their agreement shows little, and RPBE has no dispersion, so it binds large fragments too weakly. A star marks what is adsorbed. Each fragment is alone in its cell on a clean face, where a film that grows is crowded and rough. Energies are electronic, with no zero-point energy unless they say so. Against 9 binding energies of H, O and small molecules on Ru, Rh and Ir, derived from measurements, the mean absolute error was 0.33 eV (29% of the mean size) in rev-vdW-DF2, 0.49 (43%) in r²SCAN+rVV10, 0.33 (29%) in optB88-vdW and 0.29 (25%) in RPBE. In rev-vdW-DF2, all of them were too strong. RPBE's error is mostly that of NH₃ and two alkanes, which it binds too weakly or not at all. In rev-vdW-DF2, 7 differences between them of over 0.2 eV (0.61 on average) were 25% off, and 100% had the right sign. So rev-vdW-DF2 missed our pass mark (0.2 eV and 25%, with differences under 50% off and 85% right in sign). Trends between faces are barely tested. No measured case had a halogen, a precursor or a large ligand, or was on Mo or a compound."], "members": [{"member": "CoAl(110)", "rev-vdW-DF2": -0.18, "r²SCAN+rVV10": -0.35, "optB88-vdW": -0.03, "RPBE": 0.22}, {"member": "RuAl(110)", "rev-vdW-DF2": -0.03, "r²SCAN+rVV10": -0.13, "optB88-vdW": 0.08, "RPBE": 0.26}], "agreement": {"margin": 0.05, "all methods but RPBE": {"on_each_member's_sign": {"agree": 0, "disagree": 1, "too_close_to_tell": 1}, "on_each_pair's_order": {"agree": 1, "disagree": 0}}, "all methods": {"on_each_member's_sign": {"agree": 0, "disagree": 2}, "on_each_pair's_order": {"agree": 0, "disagree": 0, "too_close_to_tell": 1}}, "r²SCAN+rVV10 against rev-vdW-DF2": {"on_each_member's_sign": {"agree": 1, "disagree": 0, "too_close_to_tell": 1}, "on_each_pair's_order": {"agree": 1, "disagree": 0}, "mean_difference": -0.135, "mean_absolute_difference_as_percent_of_the_mean_size": 128.6, "mean_absolute_difference_in_changes_between_members_as_percent_of_their_mean_size": 46.7}, "optB88-vdW against rev-vdW-DF2": {"on_each_member's_sign": {"agree": 0, "disagree": 0, "too_close_to_tell": 2}, "on_each_pair's_order": {"agree": 1, "disagree": 0}, "mean_difference": 0.13, "mean_absolute_difference_as_percent_of_the_mean_size": 123.8, "mean_absolute_difference_in_changes_between_members_as_percent_of_their_mean_size": 26.7}, "RPBE against rev-vdW-DF2": {"on_each_member's_sign": {"agree": 0, "disagree": 1, "too_close_to_tell": 1}, "on_each_pair's_order": {"agree": 0, "disagree": 0, "too_close_to_tell": 1}, "mean_difference": 0.345, "mean_absolute_difference_as_percent_of_the_mean_size": 328.6, "mean_absolute_difference_in_changes_between_members_as_percent_of_their_mean_size": 73.3}}}, {"quantity": "the barrier, as the rise from the reactants to the highest of them, the top and the products, in eV", "methods_and_checks": ["Plane-wave PAW DFT. rev-vdW-DF2 made the structures and vibrations, from starts that learned potentials proposed, and r²SCAN+rVV10, optB88-vdW and RPBE are single points on those structures. optB88-vdW is close kin to rev-vdW-DF2, so their agreement shows little, and RPBE has no dispersion, so it binds large fragments too weakly. A star marks what is adsorbed. Each fragment is alone in its cell on a clean face, where a film that grows is crowded and rough. Energies are electronic, with no zero-point energy unless they say so. Against 15 barriers of small molecules on Ru, Rh, Ir and NiAl, derived from measurements (three are those of functionals that match molecular beams, one of them RPBE), the mean absolute error was 0.41 eV (46% of the mean size) in rev-vdW-DF2, 0.50 (55%) in r²SCAN+rVV10, 0.35 (39%) in optB88-vdW and 0.16 (18%) in RPBE. On average rev-vdW-DF2 put the 7 from the gas 0.56 eV (77%) too low, the 5 splittings on the surface 0.29 eV (31%) too low and the 3 recombinations 0.28 eV (22%) too high. In rev-vdW-DF2, 29 differences between them of over 0.2 eV (0.87 on average) were 58% off, and 86% had the right sign. So rev-vdW-DF2 missed our pass mark (0.2 eV and 25%, with differences under 50% off and 85% right in sign). RPBE met it. Trends between faces are barely tested. No measured case had a halogen, a precursor or a large ligand, or was on Mo or a silicide."], "members": [{"member": "CoAl(110)", "rev-vdW-DF2": 0.72, "r²SCAN+rVV10": 0.6, "optB88-vdW": 0.88, "RPBE": 1.09}, {"member": "RuAl(110)", "rev-vdW-DF2": 0.68, "r²SCAN+rVV10": 0.66, "optB88-vdW": 0.8, "RPBE": 0.95}], "agreement": {"margin": 0.05, "all methods but RPBE": {"on_each_member's_sign": {"agree": 2, "disagree": 0}, "on_each_pair's_order": {"agree": 0, "disagree": 1}}, "all methods": {"on_each_member's_sign": {"agree": 2, "disagree": 0}, "on_each_pair's_order": {"agree": 0, "disagree": 1}}, "r²SCAN+rVV10 against rev-vdW-DF2": {"on_each_member's_sign": {"agree": 2, "disagree": 0}, "on_each_pair's_order": {"agree": 0, "disagree": 0, "too_close_to_tell": 1}, "mean_difference": -0.07, "mean_absolute_difference_as_percent_of_the_mean_size": 10.0, "mean_absolute_difference_in_changes_between_members_as_percent_of_their_mean_size": null}, "optB88-vdW against rev-vdW-DF2": {"on_each_member's_sign": {"agree": 2, "disagree": 0}, "on_each_pair's_order": {"agree": 0, "disagree": 0, "too_close_to_tell": 1}, "mean_difference": 0.14, "mean_absolute_difference_as_percent_of_the_mean_size": 20.0, "mean_absolute_difference_in_changes_between_members_as_percent_of_their_mean_size": null}, "RPBE against rev-vdW-DF2": {"on_each_member's_sign": {"agree": 2, "disagree": 0}, "on_each_pair's_order": {"agree": 0, "disagree": 0, "too_close_to_tell": 1}, "mean_difference": 0.32, "mean_absolute_difference_as_percent_of_the_mean_size": 45.7, "mean_absolute_difference_in_changes_between_members_as_percent_of_their_mean_size": null}}}]}